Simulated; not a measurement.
{"formula": "ScHfIrPt", "space_group": "F-43m", "property": "optical response and colour of a metal", "method": {"name": "r²SCAN", "program": "dft", "known_error": "In our tests on 21 metals, its reflectance near 633 nm missed the measured one by 4 percentage points in the median, but by 19 to 28 in copper, TiN and AuAl₂, and in an earlier test by 38 in VN."}, "notes": ["The spectrum is that of independent particles, without local fields or spin–orbit coupling. The free electrons' damping isn't calculated, but taken as 0.1 eV. The transitions between bands are smeared by 0.1 eV, and their lifetimes, which would smooth peaks and dips, are left out.", "A reflectance is a flat surface's at normal incidence, and the colour is that of its mirror reflection in daylight. They and ε are means over polarisations. The film is free-standing and has that mean ε, and the sunlight is AM1.5G. The sphere is far smaller than the wavelength, and a value for a range is a mean over photon energy. The dip is the lowest clear local minimum from 390 to 750 nm, and its place is only rough.", "The lowest plasmon is taken as the first energy at which ε₁ rises through zero with an ε₂ under 2, or under 5 if that zero is sharp. The strongest peak of energy loss can lie far higher. Over 8 eV ε₁ often grazes zero, so the plasmon can be many eV wide, and another zero could have counted. Its energy hasn't been tested against measurement."], "values": {"unscreened_plasma_energy_of_free_electrons_eV": 6.37, "lowest_plasmon_eV": 12.9, "interband_onset_eV": null, "reflectance_percent": {"450 nm": 24, "550 nm": 38, "633 nm": 69, "650 nm": 70}, "permittivity_at_633_nm": {"ε1": -8.2, "ε2": 6.4}, "dip_in_reflectance": {"wavelength_nm": 480, "reflectance_percent": 22}, "interband_ε2": {"0.5 eV": 93, "0.75 eV": 23, "1 eV": 12, "1.25 eV": 11, "1.5 eV": 10, "2 eV": 5.2, "3 eV": 6.0, "5 eV": 15}, "plasmonic_quality_−ε1/ε2_at_633_nm": 1.3, "colour_CIELAB": {"L*": 72, "a*": 22, "b*": 26, "C*": 34}, "sunlight_absorbed_by_an_opaque_piece_percent": 36, "daylight_through_a_10_nm_film_percent": 61, "absorption_of_a_small_sphere_in_water_um2_per_um3": {"400 to 700 nm": 25, "700 to 1350 nm": 5.3}, "mean_interband_ε2_from_800_to_2500_nm": 22}, "structure": {"cell": {"a": 6.547}, "sites": [["Sc", "4a", 0, 0, 0], ["Hf", "4b", 0.5, 0.5, 0.5], ["Ir", "4c", 0.25, 0.25, 0.25], ["Pt", "4d", 0.75, 0.75, 0.75]], "relaxed_in": "r²SCAN", "starting_structure": "a calculated one from the Alexandria database"}, "ground_state": {"method": "r²SCAN", "program": "dft", "energy_above_hull_meV_per_atom": 100, "magnetic_order": "none"}, "notes_on_the_results": {"notes": ["The mean ε₁ first rises through zero at 2.35 eV, but with an ε₂ of 4.2 that is too damped to count as a plasmon. With such a loss a zero counts only if its width is under a fifth of its energy, and this one's width is 0.57 eV. The lowest zero that is sharp, or has little loss, is the plasmon at 12.90 eV.", "Up to 8 eV, the mean ε₂ of the transitions between bands has a local peak of 19 at 4.6 eV. It is already over 1 at 0.3 eV, the lowest energy that is looked at, so no onset is given. A clear window, in which it stays under 1 just above the plasmon, is looked for only where the plasmon lies under 5 eV.", "Between 0.5 and 5 eV, a small sphere of it in water absorbs with its most prominent peak at 2.17 eV, where its cross-section for each volume is 54 μm² per μm³ and ε is −3.2 + 4.3i. The sphere's plasmon needs ε₁ near −3.5 and a small ε₂."]}, "run_times": {"this_property": ["r²SCAN single point with independent-particle optics (4 atoms, 1,024 k-points, 80 bands, k·p interpolation between the k-points): 28 s on 4 vCPUs (AMD EPYC)."]}}